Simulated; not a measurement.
{"formula": "ZnIn5S8", "space_group": "F-43m", "property": "electric field gradients and quadrupole couplings", "method": {"name": "r²SCAN", "program": "dft", "known_error": "In our tests on 74 crystals, 83 quadrupole couplings of various elements lay typically 10% from the measured ones, and within 25% four times in five, though small ones can be far off."}, "notes": ["The gradients are for atoms at rest. Vzz is the tensor's principal value of largest size. A coupling is the size of eQVzz/h, for the isotope's tabulated quadrupole moment Q (Stone, IAEA, INDC(NDS)-0833, 2021). A site's number counts its element's sites in the structure's order.", "Spin–orbit coupling is left out, which can move the gradients at and beside In. In our tests it moved some heavy elements' by next to nothing, and Bi's in Bi₂Se₃ by over half."], "caution": "Some of these results are doubtful; see the notes after them.", "values": {"sites": {"Zn": {"Vzz_1e21_V_per_m2": 0.0}, "In1": {"Vzz_1e21_V_per_m2": 0.0}, "In2": {"Vzz_1e21_V_per_m2": -0.61, "asymmetry": 0.0, "Vzz_axis": "along ⟨111⟩", "isotope": "115In", "quadrupole_coupling_size_MHz": 11.4, "highest_NQR_line_MHz": 1.9}, "S1": {"Vzz_1e21_V_per_m2": 6.82, "asymmetry": 0.0, "isotope": "33S", "quadrupole_coupling_size_MHz": 11.4, "highest_NQR_line_MHz": 5.72}, "S2": {"Vzz_1e21_V_per_m2": 4.54, "asymmetry": 0.0, "isotope": "33S", "quadrupole_coupling_size_MHz": 7.61, "highest_NQR_line_MHz": 3.81}}}, "structure": {"cell": {"a": 10.836}, "sites": [["Zn", "4a", 0, 0, 0], ["In", "4c", 0.25, 0.25, 0.25], ["In", "16e", 0.6274, 0.6274, 0.6274], ["S", "16e", 0.3834, 0.3834, 0.3834], ["S", "16e", 0.8716, 0.8716, 0.8716]], "relaxed_in": "r²SCAN", "starting_structure": "a calculated one from the Alexandria database"}, "ground_state": {"method": "r²SCAN", "program": "dft", "energy_above_hull_meV_per_atom": 44, "magnetic_order": "none"}, "notes_on_the_results": {"notes": ["At In2, a coarser mesh of k-points changes the gradient by 6%.", "By Löwdin's projections, In2's p orbital along the axis of Vzz holds 0.50 electrons, and the two across it 0.51 each on average. These counts move charge from anions to cations, so they compare only between sites with like neighbours, and to about 0.03 electron. In our tests an imbalance of under 0.2 electron followed the gradient poorly.", "At S1 and S2, a coarser mesh of k-points may change the gradient by up to a quarter, or by 0.04 × 10²¹ V/m² where it is small.", "The remaining notes are on the crystal's structure and ground state.", "The ground state's Fermi level lies about 1.4 eV above a gap of about 1.2 eV, with 1 electron between them for every 14 atoms."]}, "run_times": {"this_property": ["r²SCAN single point with electric field gradients, 2 runs (14 atoms): 17 s (7×7×7 k-mesh) and 27 s (9×9×9 k-mesh) on 4 vCPUs (AMD EPYC).", "r²SCAN single point (14 atoms, 7×7×7 k-mesh): 23 s on 4 vCPUs (AMD EPYC).", "Together these used 4.5 vCPU-minutes."]}}